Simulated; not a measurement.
{"title": "ClF₃ breaking its Cl–F bond, on bare β-Ga₂O₃(010)", "sort": "an etchant's dissociation", "process": "chemical etching, by neutral molecules or atoms in a vacuum, with no ions, light or solvent", "equation": "the surface + ClF₃(g) → ClF₂ (on 1 O) + F (on 2 Ga)", "notation": "A star marks an atom that is bound to the rest of the solid, a dot a dangling bond, and (g) one molecule or atom in the gas.", "surface": "bare β-Ga₂O₃(010).", "molecules": ["ClF₃, chlorine trifluoride"], "series": [{"series": "A molecule breaks one of its bonds on a bare surface (the surface: bare β-Ga₂O₃(010))", "what_changes": "the etchant", "here": "ClF₃"}, {"series": "A molecule breaks one of its bonds on a bare surface (the etchant: ClF₃)", "what_changes": "the surface and its site", "here": "bare β-Ga₂O₃(010)"}], "method": {"slab": "The slab was cut from the bulk crystal, with 6 planes, of which the lowest 2 are held. Its back is bare and relaxed. For this record DFT relaxed all but the 40 held atoms of the slab's 120 (Ga₄₈O₇₂), in a periodic cell of 11.59 by 12.21 Å at 104° (1.37 nm²) that is 25 Å high. The cell's sides and the held atoms' places were set beforehand, with our DFT code, another plane-wave PAW code.", "dft": "Plane-wave PAW DFT in VASP 6.6.1, with a cutoff of 500 eV, the Γ point alone, Gaussian smearing of 0.01 eV and a dipole correction. Each gas is one molecule in a box, at the same cutoff. The PAW datasets are VASP's Cl_h, F_GW_new, Ga_d and O_GW_new, whose projectors are applied in real space on slabs. Structures were converged on r²SCAN+rVV10's own forces, to 0.03 eV/Å unless a doubt says otherwise, by our optimiser, in which a learned potential only chooses the next point. Each energy is then a single point from a fresh start, with its total moment held at a whole number. Where a closed shell on a slab had orbitals that polarise easily, or a narrow gap, a start with opposed moments was tried too, and a triplet if that won, if the gap was narrow or, in r²SCAN+rVV10, if one atom had filled and empty levels close together. A molecule with a small gap was tried at other total moments. Other methods began from r²SCAN+rVV10's moments, and on a slab kept an open shell's total. The lowest state is given, and that search can miss a lower one. The values in HSE06-D3(BJ), rev-vdW-DF2 and RPBE are such single points on r²SCAN+rVV10's structures, and not those methods' own minima or saddles. RPBE has no dispersion term, so can put a state that dispersion binds, as it does a large adsorbed molecule, far too high. Short launches in RPBE start each run, seed its spins, and print the charges of r²SCAN+rVV10's orbitals, which they then hold still. Their energies and forces, of which VASP can warn, aren't used. HSE06's exact exchange is on VASP's coarser grid (PRECFOCK = Fast), which by an estimate puts about 1% of such cases off by 0.02 to 0.05 eV, or over 10% of a small value.", "search": "Paths were searched with the potential PET-MAD (PET-MAD-S 1.6, learned from r²SCAN without spin), with D3(BJ) added. From 16 choices of reacting atoms it relaxed 112 poses with the bonds half made, tried to climb from 18 of them to saddles, and drove the bonds from 10 other starts, and found 9 paths, repeats included. One of the lowest paths was then tried in DFT. A lower path, or another reaction altogether, may exist. Any barrier between the gas and the path's start wasn't searched for in DFT. Beside those counts, a second search from 40 new starts, with another learned potential, offered DFT no further path. The lowest product was also sought by a second search, from new starts.", "zero_point_terms": "They are harmonic, from the vibrations of 11 atoms at and around the reacting bonds, with all the others held. DFT's are from central differences of 0.03 Å, which soften the turning of an X–H, so that a free H₂'s or HF's reads up to about 200i cm⁻¹. "}, "known_errors": ["This sort of step hasn't been checked against measurements. Where 17 saddles from the same search were set against experiments, mostly for small molecules on silicon and metals, r²SCAN+rVV10's energy from the gas was off by 0.38 eV on average (70% of their mean size), and too low in 16. These checks, and any counts of repeated searches, are from calculations in our DFT code, another code. The quickest 26 of 28 steps that were searched afresh in both codes had the same sort of outcome, though in one a search found only a part of the path. Their r²SCAN+rVV10 barriers and other energies differed by a mean 0.018 eV (under 2%), and by at most 0.05 eV but for two reaction energies (0.13 and 0.28 eV), whose searches probably found different products. The other 2 weren't compared.", "In a random 44 steps with a whole barrier, a harder search from another seed moved that by a mean 0.04 eV (3%), and lowered no highest saddle by over 0.05 eV, but in two it found only a barrier 0.3 or 0.5 eV (5 or 48%) higher. Of eight with a partial or stray path, it lowered one by 1.05 eV (75% of those barriers' mean). Of 11 with no barrier, it gave a saddle in one. ", "Energies are electronic ones, extrapolated to no smearing, with no zero-point, thermal or entropy terms and no spin–orbit coupling. They hold for this slab and coverage, and the slab's size wasn't varied for this case."], "reacting_bonds": {"mechanism_searched": "One Cl–F bond parts. The halves were drawn towards open atoms of the surface, but are free to end anywhere, or to part further.", "site_and_mechanism": "with F drawn to Ga and Cl to O", "bonds_to_break": ["F122–Cl121"], "pairs_that_the_search_drew_together": ["Ga101–F122", "O111–Cl121"]}, "outcome": "No barrier was found along this path. DFT followed it downhill to the reacted state. It starts 0.27 eV below the reactants apart, with the gas's nearest atom 3.4 Å from one of the surface's. The gas can also stay whole, as the adsorbed complex, and the barrier from that is unknown. The product's ClF₂ is bent, at 91°, so its energy may not compare closely with a straight one's. ", "values": [{"quantity": "barrier from the path's start to its end", "definition": "No saddle was found, in r²SCAN+rVV10. The other methods didn't test that.", "eV": {"r²SCAN+rVV10": 0.0}}, {"quantity": "adsorption energy", "definition": "The energy of the adsorbed complex less that of the reactants apart. It's negative where the gas binds, before it reacts. Only places near the reacting sites were searched.", "eV": {"r²SCAN+rVV10": -1.37, "HSE06-D3(BJ)": -0.87, "rev-vdW-DF2": -1.15, "RPBE": -0.09}, "agreement": "The slab's 3 methods with dispersion agree on the sign, and span 0.50 eV, or 36% of r²SCAN+rVV10's value. RPBE, without dispersion, has the same sign as r²SCAN+rVV10.", "zero_point_term_to_add_eV": {"r²SCAN+rVV10": 0.03}}, {"quantity": "reaction energy"}], "notes": ["DFT's first path had no barrier, and ended on the surface, before anything left, at -2.74 eV from the reactants apart in r²SCAN+rVV10. It then tried the proposed paths whose products the potential put lower. That gave no path, so this record gives the first."], "states": {"about": "All of these are r²SCAN+rVV10's, unless a key names another method. An atom's number is its place in the cell, and a bonded neighbour is any atom within about 1.3 times the sum of the covalent radii, which at a saddle can be a mere contact. Energies count from the surface before the step, with any arriving gas far away. A slab's gap and edges are those of the whole thin slab at its k-points, surface states and underside included, so they aren't the material's own. Where a molecule has no bound empty level, its LUMO is a state of its box. The dipole is the whole cell's, and is positive where its positive end is on top. Bader's charges are from VASP's smooth valence density, in basins that critic2 found, and in tests lay up to 0.23 e from those of our DFT code (about 6% of Si's, and 10% of H's). ", "in_order": [{"state": "the surface before the step", "is": "a minimum", "bonded_neighbours_Å": {"Ga101": "O110 1.73, O113 1.80, O99 1.84", "O111": "Ga104 1.73, Ga85 1.86"}, "bader_charges_e": {"Ga101": 1.8, "O111": -1.21}, "gap_eV": {"r²SCAN+rVV10": 1.87, "HSE06-D3(BJ)": 3.06}, "band_edges_from_the_vacuum_eV": {"r²SCAN+rVV10": {"highest_filled": -6.44, "lowest_empty": -4.57}, "HSE06-D3(BJ)": {"highest_filled": -7.21, "lowest_empty": -4.16}}, "dipole_e_Å": -0.03}, {"state": "the arriving gas", "is": "a molecule of ClF₃", "lengths_Å": {"F122–Cl121": 1.72}, "bonded_neighbours_Å": {"Cl121": "F123 1.61, F122 1.72, F124 1.72", "F122": "Cl121 1.72"}, "bader_charges_e": {"Cl121": 1.3, "F122": -0.47}, "homo_lumo_gap_eV": {"r²SCAN+rVV10": 3.45, "HSE06-D3(BJ)": 5.15}}, {"state": "the adsorbed complex", "is": "a minimum off the path, the lowest that was found with the gas whole, which may lie at another site", "energy_eV": -1.37, "lengths_Å": {"F122–Cl121": 1.81, "F124–Ga107": 2.15, "F122–Ga108": 2.24}, "bonded_neighbours_Å": {"Ga107": "O117 1.79, O89 1.93, O93 1.94, O115 1.95, F124 2.15", "Ga108": "O118 1.79, O90 1.91, O116 1.92, O94 1.97, F122 2.24", "Cl121": "F123 1.65, F122 1.81, F124 1.82", "F122": "Cl121 1.81, Ga108 2.24", "F124": "Cl121 1.82, Ga107 2.15"}, "bader_charges_e": {"Ga107": 1.93, "Ga108": 1.92, "Cl121": 1.21, "F122": -0.53, "F124": -0.51, "sum over the atoms from the gas": -0.21}, "gap_eV": {"r²SCAN+rVV10": 1.71, "HSE06-D3(BJ)": 2.96}, "dipole_e_Å": -0.04, "other_bonds_since_the_reactants": "Ga107–F124 and Ga108–F122 formed"}, {"state": "the path's start", "is": "no minimum, but the point from which DFT's free relaxation began, as the potential's search placed it", "energy_eV": -0.27, "lengths_Å": {"F122–Cl121": 1.74, "Ga101–F122": 3.51, "O111–Cl121": 3.45}}, {"state": "the path's end", "is": "a minimum", "energy_eV": -2.74, "lengths_Å": {"F122–Cl121": 3.22, "Ga101–F122": 1.96, "O111–Cl121": 1.89}, "bonded_neighbours_Å": {"Ga101": "O110 1.77, O113 1.83, O99 1.88, F122 1.96", "O111": "Ga104 1.82, Ga85 1.97, Cl121 1.89", "Cl121": "F124 1.69, F123 1.73, O111 1.89", "F122": "Ga103 1.92, Ga101 1.96"}, "bader_charges_e": {"Ga101": 1.92, "O111": -1.06, "Cl121": 1.13, "F122": -0.74, "sum over the atoms from the gas": -0.48}, "gap_eV": {"r²SCAN+rVV10": 1.72, "HSE06-D3(BJ)": 2.96}, "dipole_e_Å": -0.26, "other_bonds_since_the_reactants": "O90–Ga104 and Ga103–F122 formed"}]}, "structures": {"about": "Positions in Å of the reacting groups and the atoms that hold them, with the vacuum along +z. The minima and saddles are r²SCAN+rVV10's. The slab is periodic in its plane, so two bonded atoms may be printed a cell apart.", "the path's start": "Ga85 4.49 -1.88 12.37; O99 4.24 0.06 12.27; Ga101 4.39 1.41 13.52; Ga103 1.43 -1.45 13.46; Ga104 7.23 -1.45 13.46; O110 6.01 1.95 13.84; O111 5.61 -1.94 13.87; O113 2.85 2.28 13.79; Cl121 5.17 -1.69 17.29; F122 4.64 -0.17 16.64; F123 5.09 -1.01 18.75; F124 5.69 -3.13 18.06", "the path's end": "Ga85 4.40 -1.90 12.17; O99 4.19 -0.01 12.21; Ga101 4.11 1.12 13.71; Ga103 1.67 -1.08 13.80; Ga104 7.34 -1.76 13.25; O110 5.75 1.76 13.93; O111 5.59 -1.82 13.74; O113 2.75 2.34 13.70; Cl121 4.76 -2.65 15.22; F122 2.93 -0.03 14.79; F123 4.00 -3.39 16.59; F124 6.29 -2.82 15.92"}, "run_times": ["search for the step's paths with the learned potential PET-MAD and D3(BJ) (124 atoms): 2,313 s on 16 vCPUs (AMD EPYC).", "starts for a second search with the learned potential PET-MAD and D3(BJ) (124 atoms): 435 s on 8 vCPUs (AMD EPYC).", "searches for saddles and their ends with a learned potential, and not DFT (124 atoms): 211 s on one shared H100.", "r²SCAN+rVV10 relaxation in VASP, with the learned potential PET-MAD choosing the steps, 5 runs (120 to 124 atoms): 980 to 2,634 s each on 32 vCPUs (AMD EPYC, Intel Xeon).", "r²SCAN+rVV10 single point in VASP, after a rough start in RPBE, 7 runs (120 to 124 atoms): 476 to 1,218 s each on 32 vCPUs (AMD EPYC, Intel Xeon).", "r²SCAN+rVV10 relaxation of a molecule in VASP, with the learned potential PET-MAD choosing the steps (4 atoms): 225 s on 8 vCPUs (Intel Xeon).", "r²SCAN+rVV10 single point of a molecule in VASP, after a rough start in RPBE (4 atoms): 160 s on 8 vCPUs (AMD EPYC).", "r²SCAN+rVV10 search for saddles and their ends in VASP, with the learned potential PET-MAD choosing the steps, 2 runs (124 atoms): 8,077 to 91,807 s each on 32 vCPUs (AMD EPYC).", "search for the lowest product with the learned potential PET-MAD and D3(BJ) (124 atoms): 396 s on 16 vCPUs (Intel Xeon).", "first guesses at the step's saddles with the learned potential PET-MAD and D3(BJ) (124 atoms): 288 s on 16 vCPUs (Intel Xeon).", "relaxations with a learned potential, and not DFT (124 atoms): 53 s on one shared H100.", "checks of the proposed structures with the learned potential PET-MAD and D3(BJ) (124 atoms): 20 s on 8 vCPUs (AMD EPYC).", "rev-vdW-DF2 single point of a molecule in VASP, after a rough start in RPBE (4 atoms): 90 s on 8 vCPUs (AMD EPYC).", "RPBE single point of a molecule in VASP, after a rough start in RPBE (4 atoms): 54 s on 8 vCPUs (AMD EPYC).", "HSE06-D3(BJ) single point of a molecule in VASP, after a rough start in RPBE (4 atoms): 32 s on 8 vCPUs (AMD EPYC).", "rev-vdW-DF2 single point in VASP, after a rough start in RPBE, 4 runs (120 to 124 atoms): 522 to 1,279 s each on 16 vCPUs (AMD EPYC, Intel Xeon).", "RPBE single point in VASP, after a rough start in RPBE, 4 runs (120 to 124 atoms): 419 to 676 s each on 16 vCPUs (AMD EPYC, Intel Xeon).", "HSE06-D3(BJ) single point in VASP, after a rough start in RPBE, 4 runs (120 to 124 atoms): 1,232 to 2,150 s each on 32 vCPUs (AMD EPYC, Intel Xeon).", "r²SCAN+rVV10 force constants by finite differences in VASP, 4 runs (120 to 124 atoms): 6,735 to 28,672 s each on 32 vCPUs (AMD EPYC, Intel Xeon).", "r²SCAN+rVV10 force constants by finite differences in VASP (4 atoms): 661 s on 8 vCPUs (AMD EPYC)."]}